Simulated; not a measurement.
{"formula": "TlAg2SrCl8", "space_group": "P2/m", "property": "refractive index and optical absorption", "method": {"name": "r²SCAN+rVV10 by independent particles, moved to HSE06's gap, without excitons, local fields, phonons or spin–orbit coupling", "program": "dft", "known_error": "We have no test on magnets, and in our tests on 54 other crystals with direct gaps over 1.2 eV, it missed the refractive index measured below the gap by 3% on average."}, "notes": ["The onsets share the error of HSE06's gap. We have no test on such magnets, and in our tests on 44 magnetic insulators of 3d metals HSE06 missed the measured gap by 0.7 eV on average.", "The remaining notes are on the crystal's structure and ground state.", "r²SCAN+rVV10 can choose the wrong magnetic order, or give one to a crystal that really has none."], "caution": "Some of these results are doubtful; see the notes after them.", "values": {"refractive_index_at_long_wavelengths": 2.81, "electronic_permittivity": 8.92, "refractive_index_at_589_nm": 2.21, "refractive_index_at_589_nm_by_polarisation": {"along b": 1.68, "at 31° from c": 2.21, "at 35° from a": 2.74}, "birefringence_at_long_wavelengths": 2.181, "birefringence_at_589_nm": 1.059, "abbe_number": null, "onset_of_direct_absorption_at_1_per_μm_eV": 0.7, "onset_above_band_gap_eV": 0.03, "onset_of_direct_absorption_at_10_per_μm_eV": 0.7, "direct_absorption_at_589_nm_per_μm": 12, "efficiency_of_an_ideal_solar_cell_0.5_μm_thick_by_direct_absorption_percent": 20.0}, "structure": {"cell": {"a": 6.165, "b": 7.96, "c": 6.512, "beta": 93.58}, "sites": [["Tl", "1a", 0, 0, 0], ["Ag", "2l", 0.5, 0.2455, 0.5], ["Sr", "1b", 0, 0.5, 0], ["Cl", "2m", 0.2638, 0, 0.3498], ["Cl", "2n", 0.2714, 0.5, 0.3718], ["Cl", "4o", 0.2421, 0.226, 0.8466]], "relaxed_in": "r²SCAN+rVV10", "starting_structure": "a calculated one from the Alexandria database"}, "ground_state": {"method": "r²SCAN+rVV10", "program": "dft", "energy_above_hull_meV_per_atom": 58, "magnetic_order": "antiferromagnetic"}, "notes_on_the_results": {"notes": ["Every transition is moved up by 0.44 eV, which makes the least direct gap 0.70 eV, as in HSE06. The band gap in HSE06 is 0.66 eV, and without phonons nothing is absorbed between the two.", "The transition across r²SCAN+rVV10's least direct gap is weak: its Kane energy 2|p|²/m is 0.14 eV, as a mean over polarisations. No transition at that point up to 3.0 eV higher has a mean Kane energy of 1 eV. But absorption is strong just above that gap, so the transition across the least direct gap doesn't describe the edge.", "Some polarisation reaches 1 per μm at 0.70 eV, and each has done so by 1.86 eV. But they don't all reach it at once until 2.29 eV.", "Up to 8 eV, the mean ε₂, smoothed by 0.1 eV, has peaks of 18 at 0.7 eV, 3.3 at 2.8 eV, 1.3 at 4.8 eV and 1.5 at 6.1 eV.", "Light of 589 nm lies above the direct gap, so the index there is the real part of a complex one, which we haven't tested and which can change fast with the wavelength. The mean index doesn't rise from 656 nm to 486, where it is 2.47 and 1.95, so it has no Abbe number.", "The mean indices, the absorption, its onsets and the efficiency are from n and k averaged over the three principal polarisations, whose permittivities are the eigenvalues of the complex tensor. The electronic permittivity is the mean of those eigenvalues in the static limit, and so needn't be the mean index squared. At 589 nm the three polarisations have indices of 1.68, 2.22 and 2.74, and coefficients 4πk/λ of 30, 0.47 and 6.8 per μm. The onsets that are given for single polarisations are for linear ones, which needn't be these. Where the polarisations differ much, a real film or powder can be far from their mean, depending on its grains' size and orientation.", "Sunlight (AM1.5G) offers 61.1 mA/cm² above the band gap of 0.66 eV, of which a film 500 nm thick on a mirror, with no reflection at its front, absorbs 56.3. With only the radiative loss of a perfect absorber with that gap, a film's efficiency would be 20.0%. That is as uncertain as the absorption near the edge.", "The shift exceeds the gap that it corrects, so the strength of the absorption near the edge is uncertain. Where that absorption is strong, the index is uncertain too, even at long wavelengths. In a magnet one shift for all transitions is crude, and those within an ion's own shell, which colour many such crystals, are missing. If p, d or f levels of Tl form a band edge, spin–orbit coupling mixes them, which can brighten a weak or forbidden transition, though not one that parity forbids, and can shrink the spread between polarisations.", "The remaining notes are on the crystal's structure and ground state.", "In r²SCAN+rVV10, a gap as narrow as this crystal's is often half the real one, or less."]}, "run_times": {"this_property": ["HSE06 single point with band energies, 3 runs (24 atoms, 12 k-points, spin-polarised): from 81 s (bands at 6 k-points) to 4.1 min (bands at 14 k-points) on 16 vCPUs (Intel Xeon), summing to 7.3 min.", "PBEsol+U single point (24 atoms, 5 k-points, spin-polarised): 19 s on 4 vCPUs (Intel Xeon).", "HSE06 single point (24 atoms, 12 k-points, spin-polarised): 46 s on 16 vCPUs (Intel Xeon).", "r²SCAN+rVV10 single point with independent-particle optics (24 atoms, 144 k-points, 72-point k-mesh for the optics, 242 bands, k·p interpolation between the k-points, spin-polarised): 4.8 min on 16 vCPUs (Intel Xeon).", "r²SCAN+rVV10 single point with independent-particle optics (24 atoms, 144 k-points, 1 k-point for the optics, 41 empty bands, spin-polarised): 89 s on 16 vCPUs (Intel Xeon).", "Together these used 3.9 vCPU-hours."]}}